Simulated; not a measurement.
{"property": "hyperfine couplings of a paramagnetic defect, as ESR and ENDOR would see them", "host": "α-quartz SiO₂", "formula": "SiO2", "defect": "C on a site of O", "symbol": "C_O", "charge": 1, "spin_S": "1/2", "method": "Every coupling is calculated by DFT, and not measured, in the plane-wave PAW program VASP 6.6.1 (a patched build), with the tensors as in Szász, Hornos, Marsman and Gali (Phys. Rev. B 88, 075202). Each is under its method's name: the screened hybrid HSE06; DD-PBE0, an unscreened hybrid with a share of 1/ε∞ = 0.417 of exact exchange (with ε∞ from r²SCAN in our DFT code); the meta-GGA r²SCAN; or the GGA PBEsol. With less exact exchange a trapped carrier tends to spread further. The cell has 144 sites, on r²SCAN's lattice from our DFT code, with the Γ point alone, a cutoff of 400 eV and the PAW files C, O and Si_GW. The starting structure and the spin came from an earlier search over sites, shapes and spins, in r²SCAN and HSE06 in our DFT code. HSE06 relaxed it at that spin, aiming at forces under 0.05 eV/Å. Each method was then made self-consistent at that one structure and spin, from HSE06's orbitals. The contact term includes VASP's perturbative term for the core's polarisation at C and O, which VASP finds with a GGA's potential in every method. It leaves out the frozen core's polarisation at Si. The calculation is scalar-relativistic, with no spin–orbit coupling, and so has no g shift and no orbital term. It has no vibrations either. Nuclear spins, moments and abundances are from EasySpin's table, after Stone (IAEA INDC(NDS)-0658 and 0650).", "lab_check": "For nuclei other than transition-metal guests' own, the method passed its check against 73 measured couplings of 45 centres: HSE06's median error in a coupling's size was 7%, with 65 within 30%. DD-PBE0's was 7%, r²SCAN's 10% and PBEsol's 19%. HSE06's median error in 16 measured quadrupole couplings' sizes was 8%, and 58 of 71 centres had the point group of their source's model. Signs weren't checked, and many of the measured values were read from abstracts or from others' tables. Another 8 measured centres have no finished calculation.", "known_error": "In tests in HSE06 on a few centres, the largest coupling of the atom with the most spin changed by up to 7% in a cell twice as large (5 centres, in SiC, AlN, Si₃N₄ and HfO₂), by up to 3% with a higher cutoff and finer grids (9 centres), and by under 1% when relaxed further (10). In the first two of those tests, weaker couplings changed by up to 11% and 6%. All of those were at the Γ point. For five more centres in smaller cells of InGaZnO₄, In₂O₃ and ZnO, three of them at a mean-value point, the higher cutoff and finer grids changed none by over 4%. In narrower gaps the spin reaches further, and the errors are larger: for Se⁺ in Si, in PBEsol, 512 sites on a mesh changed the nearest Si's coupling by about 20%, and a weaker one by over a factor of two. Each PAW file was tested on a few small radicals or free ions, against all-electron X2C in PySCF in the same functional, with the coupling's operator by our own code. Each isotope below has VASP's error in a for the worst test with s-like spin, and for the worst with pure p or d spin, whose a comes from polarisation alone, where there was such a test. Those errors are percentages of the all-electron HSE06 value, and a positive one lies on the side away from zero. With p or d spin, much of r²SCAN's and PBEsol's difference from HSE06 in a is this error in the core's treatment, so b and the atoms' spins compare the functionals more fairly. The field gradients weren't tested in that way. Quadrupole couplings of B, Zn, Ga, Ge and In may be somewhat off. Searching 61 defects again, with three times the random moves, found a lower state at 7 of their 183 stable charges (4%).", "definitions": "Couplings are for H = S·A·I, with the state's whole spin S, and include the sign of the isotope's magnetic moment. The isotropic part a is the contact term. The axial part b is half of the dipolar principal value of largest size, so an axial tensor has a + 2b along its axis and a − b across it. At g = 2, 28.0 MHz splits a line by 1 mT. Vzz is the electric field gradient's principal value of largest size, and η is |Vxx − Vyy|/|Vzz|. In the methods other than HSE06, b and Vzz are from the principal values whose axes lie nearest to HSE06's. An atom's spin is the net spin, in electrons, of all the space that is nearer to it than to any other atom, so a vacancy's is shared among its neighbours. The parts by angular momentum are those within its PAW sphere, which misses much of a diffuse orbital and can take in some of a neighbour's. Places are in Å from the defect's middle. They and the axes are in the Cartesian frame of the primitive cell below. A small v is a vacancy.", "notes": ["In the search this charge was never the lowest, at any Fermi level in the gap, so it would be seen only out of equilibrium, as after light or irradiation."], "structure_in_HSE06": {"in_words": "One Si lies between the sites, with 3 O at 1.58 to 1.86 Å and 1 C at 1.84 Å. One C lies 0.40 Å from a 2-fold site of O, with 1 O at 1.38 Å and 2 Si at 1.84 to 1.85 Å. A 4-fold site of Si is empty, 1.33 Å from the Si and 1.29 Å from the C. Those two atoms are 1.84 Å apart. A host's atom between the sites, with an empty site beside it, has sometimes just swung aside, with its bonds whole.", "atoms_as_element_x_y_z_spin": ["Si 0.87 -0.17 -0.41 0.02", "C -0.74 0.61 -0.01 0.72", "O -1.14 -0.18 1.05 0.14", "O 1.77 -0.26 0.89 0.01", "O 0.36 -1.56 -1.01 0.02", "Si -1.72 1.50 -1.31 0.03", "O 2.13 0.29 -1.69 0.00"]}, "spin_on_all_atoms_by_element": {"HSE06": {"C": 0.72, "O": 0.22, "Si": 0.06}, "DD-PBE0": {"C": 0.75, "O": 0.2, "Si": 0.05}, "r²SCAN": {"C": 0.72, "O": 0.23, "Si": 0.05}, "PBEsol": {"C": 0.67, "O": 0.26, "Si": 0.07}}, "isotopes": {"¹³C": {"I": "1/2", "γ/2π_MHz/T": 10.708, "natural_abundance_percent": 1.07, "tests_on_radicals": {"with s-like spin": {"all_electron_a_in_HSE06_MHz": 288, "VASP's_error_percent": {"HSE06": 1, "r²SCAN": 9, "PBEsol": 5}}, "with pure p spin": {"all_electron_a_in_HSE06_MHz": 83.2, "VASP's_error_percent": {"HSE06": 5, "r²SCAN": 40, "PBEsol": 19}}, "VASP's_error_in_b_in_HSE06_percent": 3}}, "²⁹Si": {"I": "1/2", "γ/2π_MHz/T": -8.465, "natural_abundance_percent": 4.6832, "tests_on_radicals": {"with s-like spin": {"all_electron_a_in_HSE06_MHz": -416, "VASP's_error_percent": {"HSE06": 1, "r²SCAN": -5, "PBEsol": 2}}, "with pure p spin": {"all_electron_a_in_HSE06_MHz": -145, "VASP's_error_percent": {"HSE06": 3, "r²SCAN": -15, "PBEsol": 8}}, "VASP's_error_in_b_in_HSE06_percent": -1}}, "¹⁷O": {"I": "5/2", "γ/2π_MHz/T": -5.774, "Q_barn": -0.0256, "natural_abundance_percent": 0.038, "tests_on_radicals": {"with s-like spin": {"all_electron_a_in_HSE06_MHz": -275, "VASP's_error_percent": {"HSE06": 3, "r²SCAN": 15, "PBEsol": 6}}, "with pure p spin": {"all_electron_a_in_HSE06_MHz": -58.8, "VASP's_error_percent": {"HSE06": 5, "r²SCAN": 69, "PBEsol": 19}}, "VASP's_error_in_b_in_HSE06_percent": 2}}}, "about_the_shells": "No symmetry was imposed on the runs. The approximate point group has those of the crystal's operations that keep the nearby atoms within 0.07 Å (0.2 Å in a flexible network, if its bonds match), and the main spins and their couplings within 15%, in HSE06 or on a mesh if one was run. Spins and tensors are averaged over it, since the supercell and its k-point often have less symmetry than the defect. Where they split like nuclei by more than that, the group found is too low. A shell is the nuclei of one element that lie about as far from the defect's middle and whose principal values match within about 5% of the largest, by symmetry or by chance. Its values are their mean, and its place, neighbours and axis are those of one of them. Only the defect's own atoms, those with the most spin and the most strongly coupled are given, and none that lies nearly as close to the defect's image in the next cell. The values are for one frozen structure, whose spin can be gathered on fewer atoms than ESR finds. A real centre that hops or tunnels between like distortions shows their average, and one on another of the host's sites may differ.", "approximate_point_group": "C1", "shells": [{"nucleus": "¹³C", "count": 1, "role": "the defect's own and the one with the most spin in HSE06", "place_Å": "-0.74 0.61 -0.01", "neighbours": "1 O at 1.38 Å and 2 Si at 1.84 to 1.85 Å", "spin_on_each_atom": {"HSE06": 0.723, "DD-PBE0": 0.747, "r²SCAN": 0.722, "PBEsol": 0.671}, "spin_in_its_sphere_in_HSE06": {"s": 0.028, "p": 0.359}, "isotropic_a_MHz": {"HSE06": 109, "DD-PBE0": 126, "r²SCAN": 160, "PBEsol": 79.5}, "core's_part_of_a_in_HSE06_MHz": -77.6, "axial_b_MHz": {"HSE06": 67.5, "DD-PBE0": 69.0, "r²SCAN": 69.9, "PBEsol": 62.1}, "principal_values_in_HSE06_MHz": [244, 43.0, 39.4], "axis_of_b_in_HSE06": "0.27 0.77 0.58"}, {"nucleus": "²⁹Si", "count": 1, "role": "the defect's own", "place_Å": "0.87 -0.17 -0.41", "from_the_nearest_atom_with_the_most_spin_Å": 1.84, "neighbours": "3 O at 1.58 to 1.86 Å and 1 C at 1.84 Å", "spin_on_each_atom": {"HSE06": 0.019, "DD-PBE0": 0.016, "r²SCAN": 0.016, "PBEsol": 0.024}, "spin_in_its_sphere_in_HSE06": {"s": -0.006, "p": -0.001, "d": 0.009}, "isotropic_a_MHz": {"HSE06": 56.7, "DD-PBE0": 64.4, "r²SCAN": 59.3, "PBEsol": 47.2}, "axial_b_MHz": {"HSE06": -3.01, "DD-PBE0": -3.04, "r²SCAN": -3.1, "PBEsol": -3.01}, "principal_values_in_HSE06_MHz": [62.1, 57.3, 50.7], "axis_of_b_in_HSE06": "0.88 0.32 0.34"}, {"nucleus": "¹⁷O", "count": 1, "place_Å": "-1.14 -0.18 1.05", "from_the_nearest_atom_with_the_most_spin_Å": 1.38, "neighbours": "1 C at 1.38 Å and 1 Si at 1.67 Å", "spin_on_each_atom": {"HSE06": 0.141, "DD-PBE0": 0.13, "r²SCAN": 0.141, "PBEsol": 0.158}, "spin_in_its_sphere_in_HSE06": {"s": 0.003, "p": 0.108}, "isotropic_a_MHz": {"HSE06": -17.8, "DD-PBE0": -22.4, "r²SCAN": -31.1, "PBEsol": -7.63}, "core's_part_of_a_in_HSE06_MHz": 20.1, "axial_b_MHz": {"HSE06": -25.9, "DD-PBE0": -24.8, "r²SCAN": -25.1, "PBEsol": -27.2}, "principal_values_in_HSE06_MHz": [-69.5, 9.04, 7.06], "axis_of_b_in_HSE06": "0.25 0.77 0.59", "quadrupole_coupling_eQVzz/h_MHz": {"HSE06": -10.2, "DD-PBE0": -10.4, "r²SCAN": -10.2, "PBEsol": -9.57}, "η_in_HSE06": 0.18}, {"nucleus": "²⁹Si", "count": 1, "place_Å": "-1.72 1.50 -1.31", "from_the_nearest_atom_with_the_most_spin_Å": 1.85, "neighbours": "3 O at 1.61 to 1.64 Å and 1 C at 1.85 Å", "spin_on_each_atom": {"HSE06": 0.026, "DD-PBE0": 0.024, "r²SCAN": 0.022, "PBEsol": 0.029}, "spin_in_its_sphere_in_HSE06": {"s": -0.004, "p": -0.002, "d": 0.009}, "isotropic_a_MHz": {"HSE06": 33.5, "DD-PBE0": 39.4, "r²SCAN": 36.8, "PBEsol": 24.7}, "axial_b_MHz": {"HSE06": -2.74, "DD-PBE0": -2.78, "r²SCAN": -2.76, "PBEsol": -2.64}, "principal_values_in_HSE06_MHz": [37.7, 34.7, 28.0], "axis_of_b_in_HSE06": "-0.21 0.97 0.14"}, {"nucleus": "¹⁷O", "count": 1, "place_Å": "0.36 -1.56 -1.01", "from_the_nearest_atom_with_the_most_spin_Å": 2.63, "neighbours": "2 Si at 1.60 to 1.61 Å", "spin_on_each_atom": {"HSE06": 0.021, "DD-PBE0": 0.02, "r²SCAN": 0.022, "PBEsol": 0.023}, "spin_in_its_sphere_in_HSE06": {"s": 0.003, "p": 0.011}, "isotropic_a_MHz": {"HSE06": -25.2, "DD-PBE0": -25.0, "r²SCAN": -27.7, "PBEsol": -26.1}, "core's_part_of_a_in_HSE06_MHz": 1.54, "axial_b_MHz": {"HSE06": -2.76, "DD-PBE0": -2.67, "r²SCAN": -3.06, "PBEsol": -2.96}, "principal_values_in_HSE06_MHz": [-30.7, -22.6, -22.3], "axis_of_b_in_HSE06": "-0.58 0.81 -0.05", "quadrupole_coupling_eQVzz/h_MHz": {"HSE06": -4.38, "DD-PBE0": -4.48, "r²SCAN": -4.18, "PBEsol": -4.11}, "η_in_HSE06": 0.32}, {"nucleus": "¹⁷O", "count": 1, "place_Å": "-2.69 0.47 -2.07", "from_the_nearest_atom_with_the_most_spin_Å": 2.84, "neighbours": "2 Si at 1.61 Å", "spin_on_each_atom": {"HSE06": 0.022, "DD-PBE0": 0.02, "r²SCAN": 0.024, "PBEsol": 0.026}, "spin_in_its_sphere_in_HSE06": {"s": 0.001, "p": 0.016}, "isotropic_a_MHz": {"HSE06": -9.52, "DD-PBE0": -9.97, "r²SCAN": -10.7, "PBEsol": -8.75}, "core's_part_of_a_in_HSE06_MHz": 2.78, "axial_b_MHz": {"HSE06": -3.79, "DD-PBE0": -3.59, "r²SCAN": -4.3, "PBEsol": -4.26}, "principal_values_in_HSE06_MHz": [-17.1, -5.78, -5.67], "axis_of_b_in_HSE06": "0.76 -0.27 0.59", "quadrupole_coupling_eQVzz/h_MHz": {"HSE06": -5.29, "DD-PBE0": -5.39, "r²SCAN": -5.02, "PBEsol": -4.98}, "η_in_HSE06": 0.21}, {"nucleus": "²⁹Si", "count": 1, "place_Å": "1.13 -2.86 -1.55", "from_the_nearest_atom_with_the_most_spin_Å": 4.24, "neighbours": "4 O at 1.59 to 1.64 Å", "spin_on_each_atom": {"HSE06": 0.003, "DD-PBE0": 0.002, "r²SCAN": 0.003, "PBEsol": 0.003}, "spin_in_its_sphere_in_HSE06": {"s": 0.001, "p": 0.002, "d": 0.001}, "isotropic_a_MHz": {"HSE06": -8.93, "DD-PBE0": -8.05, "r²SCAN": -9.95, "PBEsol": -10.7}, "axial_b_MHz": {"HSE06": -0.81, "DD-PBE0": -0.78, "r²SCAN": -0.87, "PBEsol": -0.88}, "principal_values_in_HSE06_MHz": [-10.6, -8.13, -8.11], "axis_of_b_in_HSE06": "-0.43 0.77 0.47"}, {"nucleus": "²⁹Si", "count": 1, "place_Å": "-2.53 -0.39 1.95", "from_the_nearest_atom_with_the_most_spin_Å": 2.84, "neighbours": "4 O at 1.59 to 1.67 Å", "spin_on_each_atom": {"HSE06": 0.008, "DD-PBE0": 0.006, "r²SCAN": 0.008, "PBEsol": 0.01}, "spin_in_its_sphere_in_HSE06": {"p": 0.001, "d": 0.004}, "isotropic_a_MHz": {"HSE06": 4.19, "DD-PBE0": 4.96, "r²SCAN": 3.56, "PBEsol": 3.37}, "axial_b_MHz": {"HSE06": 0.7, "DD-PBE0": 0.64, "r²SCAN": 0.72, "PBEsol": 0.83}, "principal_values_in_HSE06_MHz": [5.6, 3.8, 3.17], "axis_of_b_in_HSE06": "0.73 -0.46 0.50"}], "agreement_between_methods": {"about": "Each is against HSE06. The overlap is 1 − Σ|s − s′|/Σ(|s| + |s′|) over all atoms, and is 1 where their spins are the same. The counts and the mean are over the shells above that have a principal value of 5 MHz or more in HSE06, and the mean is of the changes' sizes, in the principal value whose axis lies nearest to that of HSE06's largest.", "DD-PBE0": {"overlap_of_the_atoms'_spins": 0.98, "shells_with_the_same_sign_of_a": "8 of 8", "same_strongest_shell": true, "mean_change_in_the_largest_principal_value_percent": 8}, "r²SCAN": {"overlap_of_the_atoms'_spins": 0.99, "shells_with_the_same_sign_of_a": "8 of 8", "same_strongest_shell": true, "mean_change_in_the_largest_principal_value_percent": 12}, "PBEsol": {"overlap_of_the_atoms'_spins": 0.95, "shells_with_the_same_sign_of_a": "8 of 8", "same_strongest_shell": true, "mean_change_in_the_largest_principal_value_percent": 13}}, "host_crystal": {"space_group": "P3_221", "primitive_cell_Å": ["4.9192 0.0000 0.0000", "-2.4596 4.2602 0.0000", "0.0000 0.0000 5.4160"], "supercell_matrix": [[-2, 1, 0], [-2, -3, 0], [2, 1, 2]], "nearest_image_Å": 13}, "run_times": ["a rough start in PBEsol or PBEsol+U, an HSE06 relaxation, and the couplings in HSE06 and then in the three other methods, in VASP (144 atoms): 3,551 s on 16 vCPUs (AMD EPYC)."]}